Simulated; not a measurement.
{"formula": "Ag3Sc(PO4)2", "space_group": "C2/m", "property": "electric field gradients and quadrupole couplings", "method": {"name": "r²SCAN", "program": "dft", "known_error": "In our tests on 74 crystals, 83 quadrupole couplings of various elements lay typically 10% from the measured ones, and within 25% four times in five, though small ones can be far off."}, "notes": ["The gradients are for atoms at rest. Vzz is the tensor's principal value of largest size. A coupling is the size of eQVzz/h, for the isotope's tabulated quadrupole moment Q (Stone, IAEA, INDC(NDS)-0833, 2021). A site's number counts its element's sites in the structure's order.", "The remaining notes are on the crystal's structure and ground state.", "r²SCAN puts Cu's and Ag's filled d levels too high, so such a compound's gap is typically 0.8 to 1.5 eV too narrow, and can close."], "caution": "Some of these results are doubtful; see the notes after them.", "values": {"sites": {"Ag1": {"Vzz_1e21_V_per_m2": -15.2, "asymmetry": 0.6}, "Ag2": {"Vzz_1e21_V_per_m2": -10.9, "asymmetry": 0.8}, "Sc": {"Vzz_1e21_V_per_m2": 1.63, "asymmetry": 0.82, "Vzz_axis": "at 81° to its shortest bond (to O)", "isotope": "45Sc", "quadrupole_coupling_size_MHz": 8.67, "highest_NQR_line_MHz": 1.72}, "P": {"Vzz_1e21_V_per_m2": -0.82, "asymmetry": 0.26}, "O1": {"Vzz_1e21_V_per_m2": 9.01, "asymmetry": 0.18, "isotope": "17O", "quadrupole_coupling_size_MHz": 5.58, "highest_NQR_line_MHz": 1.66}, "O2": {"Vzz_1e21_V_per_m2": 8.7, "asymmetry": 0.73, "isotope": "17O", "quadrupole_coupling_size_MHz": 5.38, "highest_NQR_line_MHz": 1.49}, "O3": {"Vzz_1e21_V_per_m2": 8.18, "asymmetry": 0.36, "isotope": "17O", "quadrupole_coupling_size_MHz": 5.06, "highest_NQR_line_MHz": 1.48}}}, "structure": {"cell": {"a": 8.801, "b": 5.48, "c": 7.385, "beta": 96.54}, "sites": [["Ag", "2a", 0, 0, 0], ["Ag", "4i", 0.3621, 0, 0.8425], ["Sc", "2c", 0, 0, 0.5], ["P", "4i", 0.3312, 0, 0.2879], ["O", "4i", 0.2209, 0, 0.4317], ["O", "4i", 0.2422, 0, 0.095], ["O", "8j", 0.0632, 0.2728, 0.6958]], "relaxed_in": "r²SCAN", "starting_structure": "a calculated one, made by putting other elements into a structure from the Materials Project or the Crystallography Open Database and relaxing it with the learned potential PET-OMat"}, "ground_state": {"method": "r²SCAN", "program": "dft", "energy_above_hull_meV_per_atom": 17, "magnetic_order": "none"}, "notes_on_the_results": {"notes": ["Where the asymmetry is near 1, Vzz's sign and axis say little."]}, "run_times": {"this_property": ["r²SCAN single point with electric field gradients (14 atoms, 245 k-points): 5 s on 16 vCPUs (AMD EPYC)."]}}